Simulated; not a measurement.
{"step": "SiH3N(CH3)2* → N(CH3)2* + SiH3*", "covered_by": "I*, 7 in the cell, or 5.6 a nm²", "face": "tetragonal MoSi₂(112)", "about": "Part of a network of reactions for the thermal atomic layer deposition of MoSi2 on itself. The slab was cut from the crystal at rev-vdW-DF2's lattice (a = 3.215, c = 7.867 Å), and is 8.3 Å thick, with its lowest 57% of atoms held and Si outermost. In rev-vdW-DF2 it had the lowest surface energy of 19 endings of 9 low-index faces that aren't polar, each in its smallest cell, at chemical potentials midway between those of the film's equilibria with its two neighbouring solids. In rev-vdW-DF2's tests of this slab with Cl, CO and an adatom, a finer k-mesh than the energies' moved an energy of adsorption by up to 0.02 eV (1.8%), a wider cell (where the site was the same) by 0.03 eV (2.3%), and more held layers by 0.09 eV (7.4%), where the percentages are of those energies' mean size. Its outer atoms shift off their symmetric places, in patterns that lie within 0.02 eV a cell of one another. The film is taken to be this form of the crystal, though it may grow in another, or be amorphous.", "method": "Plane-wave PAW DFT in our DFT code. rev-vdW-DF2 made the structures and vibrations, from starts that learned potentials proposed, and r²SCAN+rVV10, optB88-vdW and RPBE are single points on those structures. optB88-vdW is close kin to rev-vdW-DF2, so their agreement shows little. RPBE has no dispersion, so it binds large fragments too weakly, to the slab and to each other. A star marks what is adsorbed. Energies are electronic, with no zero-point energy unless they say so. PET-MAD ran with D3 dispersion. The slab is Mo24Si60, with its lowest 48 atoms held, in a cell of 1.24 nm² by 25 Å, with a dipole correction. Its k-mesh is 2×2 shifted for structures and 3×3 for energies, which are extrapolated from a Gaussian smearing of 0.2 eV. Each energy had a search for lower electronic states. rev-vdW-DF2's also tested for a magnet, and the other methods have spin only where it found one. In a bond or a structure the slab's atoms are marked (s) and the layer's (l), and z is from the slab's highest atom under the layer alone. Atoms count as bonded within 1.22 times the sum of their covalent radii plus 0.1 Å, and hollows of different stacking aren't told apart. Wavenumbers are with the slab held still, so by the reduced mass the stretch of a bond to one of its atoms is too low, by up to about half where that atom is much the lighter. The layer is held still too, so the stretch of a heavy atom's bond to one of its light atoms can be several times too low. The layer's copies are spectators, and whatever the equation names is added to them. Every structure has that same count, which stay whole on the slab but are arranged anew, and its energy is taken against the layer alone, as its own search arranged it, which needn't be the lowest way. What is added can squeeze the spectators into the rest of a small cell, which can cost more than on a wide face at this coverage. Only a metal atom that is added, bare or in a complex, may bond to spectators, and not if one of its ligands is their like. Any other bond to one counts as another species, and so as another step. Whether such a layer would form, or last at a process's temperature, isn't tested here. Each reactant and product is at its lowest found, in a cell of its own with the whole layer. But SiH3N(CH3)2* was sought by landing the free molecule, so a lower form may lie behind a barrier. A path may pass through such a form, and the values still count from the given one.", "the_layer_alone_in_rev-vdW-DF2": {"copies_by_their_bonds": {"I to 1 Si": 6, "I to 1 Mo and 2 Si": 1}, "it_rebuilds_the_face": "It moves atoms of the slab by up to about 1.0 Å."}, "search": "The learned potential PET-MAD began 18 scans and 40 guesses with the bonds half made, tried tops in 64 further arrangements of the spectators, and refined the lowest. DFT tried 2 of its lowest paths, and a lower one may exist. Moves between sites, of the spectators too, are taken to be faster than the step.", "known_errors": ["Against 15 barriers of small molecules on Ru, Rh, Ir and NiAl, derived from measurements (three are those of functionals that match molecular beams, one of them RPBE), the mean absolute error was 0.41 eV (46% of the mean size) in rev-vdW-DF2, 0.50 (55%) in r²SCAN+rVV10, 0.35 (39%) in optB88-vdW and 0.16 (18%) in RPBE. On average rev-vdW-DF2 put the 7 from the gas 0.56 eV (77%) too low, the 5 splittings on the surface 0.29 eV (31%) too low and the 3 recombinations 0.28 eV (22%) too high. In rev-vdW-DF2, 29 differences between them of over 0.2 eV (0.87 on average) were 58% off, and 86% had the right sign. So rev-vdW-DF2 missed our pass mark (0.2 eV and 25%, with differences under 50% off and 85% right in sign). RPBE met it. Trends between faces are barely tested. No measured case had a halogen, a precursor or a large ligand, or was on Mo or a silicide.", "That check is of clean faces. Among spectators only two values were checked, water's binding among O on Ru and CO's barrier to burning among O on Rh (with 0.44 of a layer, against the measured 0.5), and the mean absolute error was 0.18 eV (20% of the mean size) in rev-vdW-DF2, 0.33 (37%) in r²SCAN+rVV10, 0.18 (21%) in optB88-vdW and 0.27 (30%) in RPBE. These are too few for a pass.", "A lower arrangement may exist. A fragment that is no step's reactant has seldom had such a start.", "Of 161 random states and tops on covered faces, a search twice as long from another seed found one lower by over 0.1 eV for 29 (18%), by 1.12 eV at most, and only a higher one for 25. It found one for 1 of the 2 that had none.", "In 14 random cases with no spin in the narrower cells, VASP's r²SCAN+rVV10 gave the saddles' heights over their two ends within 0.008 eV of this program's on average (1.0% of their mean size), and 0.04 eV at worst."], "outcome": "The top is a saddle that was converged on DFT's forces, with a negative curvature along its mode. DFT relaxations from its two sides gave the structures before and after it. Those could stop at 0.05 eV/Å, so either may be a shelf and no true minimum.", "top_above_the_reactants_eV": {"covered": {"r²SCAN+rVV10": 1.38, "optB88-vdW": 1.38, "RPBE": 1.39}, "clean": {"rev-vdW-DF2": 0.44, "r²SCAN+rVV10": 0.5, "optB88-vdW": 0.47, "RPBE": 0.41}}, "top_above_the_free_molecule_eV": {"covered": {"r²SCAN+rVV10": 0.81, "optB88-vdW": 0.98, "RPBE": 3.18, "signs": "agree"}, "clean": {"rev-vdW-DF2": -0.84, "r²SCAN+rVV10": -0.88, "optB88-vdW": -0.83, "RPBE": 0.19}}, "rise_of_the_top_from_the_clean_face_eV": {"r²SCAN+rVV10": 1.69, "optB88-vdW": 1.81, "RPBE": 2.99, "signs": "agree"}, "rates": {"about": "By transition-state theory, at kT/h over the highest in free energy of the top and the two sides, with no tunnelling, diffusion or count of equivalent paths. Where two fragments meet, a constant is per site, and is to be multiplied by both coverages. The adsorbate's atoms vibrate harmonically on a rigid slab, with imaginary modes and those under 50 cm⁻¹ raised to that, which understates the entropy of what is loosely bound. They leave out the layer's own vibrations and the entropy of its arrangements. The products apart have no energy here, so no rise to them is counted.", "°C": [200, 300, 400], "forward": {"rev-vdW-DF2_zero_point_change_to_the_top_eV": -0.05, "rev-vdW-DF2_prefactor_over_the_top_at_300_°C_per_s": "5.4e+12", "log10_rate_constant_per_s": {"rev-vdW-DF2": [-0.4, 1.9, 3.5], "r²SCAN+rVV10": [-1.4, 1.1, 2.9], "optB88-vdW": [-1.4, 1.1, 2.8], "RPBE": [-1.5, 1.0, 2.8], "range": [1.1, 0.9, 0.7], "range_without_RPBE": [1.0, 0.8, 0.7]}}, "from_the_gas": {"about": "Of an ideal gas that is trapped at every collision, and then either leaves or takes this step, on 15 sites a nm². It assumes a free way to where the path begins, which may be a ready hole in the layer, so the real chance may be orders of magnitude lower.", "collisions_per_site_and_s_at_10_Pa": [9300.0, 8500.0, 7800.0], "log10_chance_per_collision_if_the_way_in_is_free": {"rev-vdW-DF2": [-16.2, -14.4, -13.0], "r²SCAN+rVV10": [-15.3, -13.6, -12.3], "optB88-vdW": [-17.0, -15.0, -13.6], "RPBE": [-40.5, -34.4, -30.1], "range": [25.2, 20.8, 17.8], "range_without_RPBE": [1.7, 1.4, 1.3]}}}, "in_rev-vdW-DF2": {"apart": {"SiH3N(CH3)2*": "N to 1 Si", "SiH3*": "Si to 1 Mo and 2 Si; H to 1 Si"}, "along_the_path": {"before": {"eV_against_the_top_on_the_structures_mesh": -1.27, "parting_N5–Si10_Å": 1.85, "bonded": "N to 1 Si"}, "top": {"eV_against_the_top_on_the_structures_mesh": 0.0, "parting_N5–Si10_Å": 2.33, "bonded": "N to 1 Si; Si to 1 Si"}, "after": {"eV_against_the_top_on_the_structures_mesh": -0.62, "parting_N5–Si10_Å": 3.43, "bonded": "N to 1 Si; Si to 1 Mo and 2 Si; H to 1 Si"}}, "at_the_top": {"bonds_to_the_slab_Å": {"N5–Si(s)": [1.8], "Si10–Si(s)": [2.63]}, "own_bonds_Å": {"C1–N5": 1.47, "N5–C6": 1.47, "N5–Si10": 2.33, "Si10–H11": 1.5, "Si10–H12": 1.48, "Si10–H13": 1.51}, "bader_charge_e": -0.56, "bader_charges_e": {"C1": 0.29, "N5": -1.43, "C6": 0.29, "Si10": 2.1}, "work_function_eV": {"the_layer_alone": 5.22, "with_it": 4.87}, "wavenumbers_cm-1": "136i 103 125 165 177 209 212 232 251 262 292 398 519 607 646 769 905 929 1002 1018 1061 1106 1121 1209 1376 1397 1409 1422 1427 1446 2036 2069 2185 2917 2922 2977 2980 3041 3070", "to_the_nearest_spectators_Å": ["H2–I(l) 2.73", "H7–I(l) 2.85", "H9–I(l) 2.97"], "structure_Å": "C1 0.00 0.00 2.37; H2 -0.91 0.45 1.96; H3 -0.25 -0.46 3.34; H4 0.74 0.80 2.53; N5 0.55 -1.03 1.47; C6 1.94 -1.28 1.85; H7 2.54 -0.36 1.79; H8 1.97 -1.65 2.89; H9 2.39 -2.05 1.21; Si10 -0.56 -3.09 1.46; H11 0.71 -3.48 2.16; H12 -1.53 -2.38 2.33; H13 -1.16 -4.44 1.18; Si(s) 0.30 -0.78 -0.30; Si(s) 0.69 -3.15 -0.86; I(l) -3.47 -0.40 2.36; I(l) 3.30 2.35 2.25; I(l) 3.97 -4.35 2.23"}}, "notes": ["In RPBE the reactant lies above the free molecule at this structure, so barriers and rates from that state mean little there."], "notes_on_the_results": {"doubts": ["SiH3N(CH3)2*, with the layer, moves an atom of the slab by about 0.86 Å, so it doesn't simply lie on the face as that was cut.", "SiH3*, with the layer, moves an atom of the slab by about 1.09 Å, so it doesn't simply lie on the face as that was cut.", "The top, with the layer, moves an atom of the slab by about 0.97 Å, so it doesn't simply lie on the face as that was cut."]}, "run_times": ["a search for a fragment's layers with the learned potential PET-MAD (102 atoms): 2,400 s on 16 vCPUs (AMD EPYC).", "anneals by molecular dynamics, and relaxations with a learned potential, and not DFT (91 atoms): 99 s on one shared H100.", "relaxations with a learned potential, and not DFT (91 atoms): 2 s on one shared H100.", "rev-vdW-DF2 relaxation of a slab in our DFT code, 5 runs (91 atoms): 66 to 114 s each on 16 vCPUs (AMD EPYC).", "rev-vdW-DF2 single point on a slab in our DFT code, with a search for lower electronic states, 3 runs (91 to 104 atoms): 75 to 365 s each on 16 vCPUs (AMD EPYC, Intel Xeon).", "a search for a fragment's poses with the learned potential PET-MAD (97 atoms): 1,043 s on 16 vCPUs (AMD EPYC).", "a search for a step's saddles with the learned potential PET-MAD, 2 runs (97 to 104 atoms): 1,137 to 2,340 s each on 16 vCPUs (AMD EPYC).", "a search for a fragment's poses among spectators with the learned potential PET-MAD (104 atoms): 738 s on 16 vCPUs (Intel Xeon).", "rev-vdW-DF2 search for a saddle and its ends in our DFT code, with the learned potential PET-MAD choosing the steps (104 atoms): 5,298 s on 16 vCPUs (Intel Xeon).", "r²SCAN+rVV10 single point on a slab in our DFT code, with a search for lower electronic states, 2 runs (91 to 104 atoms): 125 to 192 s each on 16 vCPUs (AMD EPYC).", "optB88-vdW single point on a slab in our DFT code, with a search for lower electronic states, 2 runs (91 to 104 atoms): 43 to 60 s each on 16 vCPUs (AMD EPYC).", "RPBE single point on a slab in our DFT code, with a search for lower electronic states, 2 runs (91 to 104 atoms): 61 to 69 s each on 16 vCPUs (AMD EPYC, Intel Xeon).", "rev-vdW-DF2 force constants of an adsorbate by finite differences in our DFT code, 3 runs (104 atoms): 318 to 469 s each on 16 vCPUs (AMD EPYC, Intel Xeon)."]}